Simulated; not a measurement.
{"formula": "Gd3Au3Sb4", "space_group": "I-43d", "property": "orbital make-up of the electronic states", "method": {"name": "r²SCAN+rVV10, with Löwdin's projections of the states", "program": "our DFT code", "known_error": "In our tests on 61 crystals, our DFT code and VASP agreed within 0.05 eV on a centre and 1 point on a share nine times in ten, but another choice of orbitals often changes a share by 10 to 60% of itself, and typically moves a centre by 0.1 eV, or by 0.3 for an early metal's d and 0.7 for a metal's p."}, "notes": ["Our DFT code projects the states on free atoms' orbitals, made orthogonal by Löwdin's method, and our own script averages over energy, so counts and shares are approximate.", "A shell's centre is the mean energy of the middle 80% of its filled states, over all its element's atoms, and its marks are the means around their 10% and 90% points. Its count includes its share of the bonds, so a formally empty shell has one too.", "r²SCAN puts Gd's filled 4f states about 3 eV too high, and its empty ones too low.", "Energies are from the valence-band top, and states are counted down to −12 eV, or −17 for Gd 5d, Sb 5s and Sb 5p. A shell may have gaps between its marks, so its centre is a mean and needn't be a level. Weight in a distant band can pull a mark far out, and the centre too.", "The shares of the highest filled and the lowest empty state are means over any states that are degenerate with them. Those within 0.3 eV can differ, since a flatter band nearby can outweigh that state.", "The rest of the states lies in shells that aren't named, such as most elements' outer s, or in no orbital, as between the atoms. Most metals' empty p shells aren't projected on, so their neighbours' counts and shares take in part of that weight.", "The d shell of Gd is wide enough to take in part of the neighbours' states, so its weight in the filled states can be too high.", "These states are calculated without spin–orbit coupling, which would split Au 5d, Gd 4f and Sb 5p.", "The remaining notes are on the crystal's structure and ground state.", "Without spin–orbit coupling, a narrow gap in r²SCAN+rVV10 of a compound of Sb, Te, Hg or Tl can be too wide as well as too narrow.", "With spin–orbit coupling a gap in r²SCAN+rVV10 is usually too narrow, so it needn't be nearer the real one than the gap without.", "r²SCAN+rVV10 can choose the wrong magnetic order, or give one to a crystal that really has none."], "caution": "The crystal's structure or ground state is in some doubt; see the notes after the results.", "values": {"filled_shells": {"Gd 5d": {"electrons_per_atom": 2.2, "centre_eV": -2.64, "lower_mark_eV": null, "upper_mark_eV": -0.4}, "Gd 4f": {"electrons_per_atom": 7.1, "centre_eV": -5.48, "lower_mark_eV": -5.6, "upper_mark_eV": -5.2}, "Au 5d": {"electrons_per_atom": 9.5, "centre_eV": -5.19, "lower_mark_eV": -6.0, "upper_mark_eV": -3.7}, "Sb 5s": {"electrons_per_atom": 1.6, "centre_eV": -9.2, "lower_mark_eV": -10.6, "upper_mark_eV": -3.6}, "Sb 5p": {"electrons_per_atom": 3.7, "centre_eV": -2.64, "lower_mark_eV": -6.0, "upper_mark_eV": -0.5}}, "shares_within_0.3_eV_of_the_valence_band_top_percent": {"Sb 5p": 55, "Gd 5d": 27, "Au 5d": 6, "Gd 4f": 3, "Sb 5s": 1, "the rest": 8}, "shares_within_0.3_eV_of_the_conduction_band_bottom_percent": {"Gd 5d": 38, "Sb 5p": 21, "Gd 4f": 14, "Au 5d": 7, "Sb 5s": 4, "the rest": 16}, "shares_of_the_highest_filled_state_percent": {"Sb 5p": 53, "Gd 5d": 31, "Au 5d": 4, "Gd 4f": 4, "Sb 5s": 1, "the rest": 7}, "shares_of_the_lowest_empty_state_percent": {"Gd 5d": 48, "Sb 5p": 23, "Au 5d": 11, "Gd 4f": 5, "the rest": 14}}, "structure": {"cell": {"a": 9.905}, "sites": [["Gd", "12a", 0.375, 0, 0.25], ["Au", "12b", 0.875, 0, 0.25], ["Sb", "16c", 0.0871, 0.0871, 0.0871]], "relaxed_in": "r²SCAN+rVV10", "starting_structure": "a calculated one from the Materials Project"}, "ground_state": {"method": "r²SCAN+rVV10", "program": "our DFT code", "energy_above_hull_meV_per_atom": 0, "magnetic_order": "antiferromagnetic"}, "notes_on_the_results": {"notes": ["Part of Gd 5d lies far down, among the s bands, which pull its lower mark down to −7.8 eV, so that isn't given as a value.", "The remaining notes are on the crystal's structure and ground state.", "The ground state's band edges weren't searched for again with spin–orbit coupling, so its gap with that may be too wide."]}, "run_times": {"this_property": ["Our DFT code, r²SCAN+rVV10 single point with density of states (40 atoms, 3×3×3 k-mesh, 6×6×6 k-mesh for the density of states, spin-polarised): 35 min on 16 vCPUs (AMD EPYC)."]}}